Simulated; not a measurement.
{"series": "cyclo[BBB]*, on the clean faces of conductors", "what_changes": "the face", "about": "These values are gathered from the members' own records, and the series may have further members that aren't given here. A pair of members is compared in the methods that have both. The methods disagree on it if two put it in opposite orders, each by more than any stated margin, and it's otherwise too close to tell if one is within that margin. Signs are counted likewise. A percentage is null where the mean size is within the margin. Agreement between methods doesn't show that they're right.", "quantities": [{"quantity": "the energy of 3 BH3(g) → cyclo[BBB]* + 4.5 H2(g), in eV", "methods_and_checks": ["Plane-wave PAW DFT. rev-vdW-DF2 made the structures and vibrations, from starts that learned potentials proposed, and r²SCAN+rVV10, optB88-vdW and RPBE are single points on those structures. optB88-vdW is close kin to rev-vdW-DF2, so their agreement shows little, and RPBE has no dispersion, so it binds large fragments too weakly. A star marks what is adsorbed. Each fragment is alone in its cell on a clean face, where a film that grows is crowded and rough. Energies are electronic, with no zero-point energy unless they say so. Against 9 binding energies of H, O and small molecules on Ru, Rh and Ir, derived from measurements, the mean absolute error was 0.33 eV (29% of the mean size) in rev-vdW-DF2, 0.49 (43%) in r²SCAN+rVV10, 0.33 (29%) in optB88-vdW and 0.29 (25%) in RPBE. In rev-vdW-DF2, all of them were too strong. RPBE's error is mostly that of NH₃ and two alkanes, which it binds too weakly or not at all. In rev-vdW-DF2, 7 differences between them of over 0.2 eV (0.61 on average) were 25% off, and 100% had the right sign. So rev-vdW-DF2 missed our pass mark (0.2 eV and 25%, with differences under 50% off and 85% right in sign). Trends between faces are barely tested. No measured case had a halogen, a precursor or a large ligand, or was on Mo or a compound. No measured case had B, Si, P, a bare cluster or a C–C scission, and the error in an energy of formation grows with each atom."], "members": [{"member": "Ir(211)", "note": "In DFT 2 of its 4 starts didn't stay whole, and the lowest of those became BBB*, so this minimum may be a high and short-lived one, whose energy is no guide to how strongly the face binds it.", "rev-vdW-DF2": -3.88, "r²SCAN+rVV10": -4.17, "optB88-vdW": -3.28, "RPBE": -3.07}, {"member": "Mo(110)", "rev-vdW-DF2": -2.98, "r²SCAN+rVV10": -3.12, "optB88-vdW": -2.58, "RPBE": -2.33}, {"member": "Mo(321)", "rev-vdW-DF2": -4.54, "r²SCAN+rVV10": -4.73, "optB88-vdW": -4.05, "RPBE": -3.83}, {"member": "Rh(111)", "note": "In DFT 1 of its 3 starts didn't stay whole, and the lowest of those became BBB*, so this minimum may be a high and short-lived one, whose energy is no guide to how strongly the face binds it.", "rev-vdW-DF2": -2.95, "r²SCAN+rVV10": -3.21, "optB88-vdW": -2.45, "RPBE": -2.15}, {"member": "Rh(211)", "rev-vdW-DF2": -4.13, "r²SCAN+rVV10": -4.4, "optB88-vdW": -3.56, "RPBE": -3.3}, {"member": "Ru(0001)", "note": "In DFT 1 of its 3 starts didn't stay whole, and the lowest of those became BBB*, so this minimum may be a high and short-lived one, whose energy is no guide to how strongly the face binds it.", "rev-vdW-DF2": -3.15, "r²SCAN+rVV10": -3.38, "optB88-vdW": -2.64, "RPBE": -2.35}, {"member": "Ru(10-15)", "rev-vdW-DF2": -4.38, "r²SCAN+rVV10": -4.64, "optB88-vdW": -3.82, "RPBE": -3.53}], "agreement": {"margin": 0.05, "all methods but RPBE": {"on_each_member's_sign": {"agree": 7, "disagree": 0}, "on_each_pair's_order": {"agree": 20, "disagree": 1}}, "all methods": {"on_each_member's_sign": {"agree": 7, "disagree": 0}, "on_each_pair's_order": {"agree": 19, "disagree": 1, "too_close_to_tell": 1}}, "r²SCAN+rVV10 against rev-vdW-DF2": {"on_each_member's_sign": {"agree": 7, "disagree": 0}, "on_each_pair's_order": {"agree": 20, "disagree": 0, "too_close_to_tell": 1}, "mean_difference": -0.234, "mean_absolute_difference_as_percent_of_the_mean_size": 6.3, "mean_absolute_difference_in_changes_between_members_as_percent_of_their_mean_size": 7.5}, "optB88-vdW against rev-vdW-DF2": {"on_each_member's_sign": {"agree": 7, "disagree": 0}, "on_each_pair's_order": {"agree": 20, "disagree": 0, "too_close_to_tell": 1}, "mean_difference": 0.519, "mean_absolute_difference_as_percent_of_the_mean_size": 14.0, "mean_absolute_difference_in_changes_between_members_as_percent_of_their_mean_size": 9.6}, "RPBE against rev-vdW-DF2": {"on_each_member's_sign": {"agree": 7, "disagree": 0}, "on_each_pair's_order": {"agree": 19, "disagree": 0, "too_close_to_tell": 2}, "mean_difference": 0.779, "mean_absolute_difference_as_percent_of_the_mean_size": 21.0, "mean_absolute_difference_in_changes_between_members_as_percent_of_their_mean_size": 9.9}}}]}